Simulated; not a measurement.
{"formula": "C19H12O2S", "space_group": "P-1", "property": "orbital make-up of the electronic states", "method": {"name": "r²SCAN+rVV10, with Löwdin's projections of the states", "program": "our DFT code", "known_error": "In our tests on 61 crystals, our DFT code and VASP agreed within 0.05 eV on a centre and 1 point on a share nine times in ten, but another choice of orbitals often changes a share by 10 to 60% of itself, and typically moves a centre by 0.1 eV, or by 0.3 for an early metal's d and 0.7 for a metal's p."}, "notes": ["Our DFT code projects the states on free atoms' orbitals, made orthogonal by Löwdin's method, and our own script averages over energy, so counts and shares are approximate.", "A shell's centre is the mean energy of the middle 80% of its filled states, over all its element's atoms, and its marks are the means around their 10% and 90% points. Its count includes its share of the bonds, so a formally empty shell has one too.", "What a shell has below the lowest energy that is counted, as in the 2s bands of N, O and F, is left out, so its count can be short.", "Energies are from the valence-band top, and states are counted down to −12 eV. A shell may have gaps between its marks, so its centre is a mean and needn't be a level. Weight in a distant band can pull a mark far out, and the centre too.", "The shares of the highest filled and the lowest empty state are means over any states that are degenerate with them. Those within 0.3 eV can differ, since a flatter band nearby can outweigh that state.", "The rest of the states lies in shells that aren't named, such as most elements' outer s, or in no orbital, as between the atoms."], "caution": "The crystal's structure or ground state is in some doubt; see the notes after the results.", "structure": {"cell": {"a": 5.997, "b": 7.34, "c": 15.32, "alpha": 97.71, "beta": 99.57, "gamma": 95.76}, "sites": [["C", "2i", 0.0036, 0.0986, 0.2852], ["C", "2i", 0.014, 0.5398, 0.2053], ["C", "2i", 0.0252, 0.0108, 0.1317], ["C", "2i", 0.0603, 0.1812, 0.38], ["C", "2i", 0.0741, 0.3107, 0.5616], ["C", "2i", 0.0844, 0.6276, 0.2939], ["C", "2i", 0.087, 0.3827, 0.6556], ["C", "2i", 0.1285, 0.101, 0.2171], ["C", "2i", 0.127, 0.7928, 0.49], ["C", "2i", 0.1292, 0.8555, 0.5792], ["C", "2i", 0.1965, 0.0808, 0.8854], ["C", "2i", 0.2125, 0.5365, 0.8137], ["C", "2i", 0.2202, 0.9929, 0.732], ["C", "2i", 0.2421, 0.6589, 0.9782], ["C", "2i", 0.2597, 0.2786, 0.4305], ["C", "2i", 0.2641, 0.3414, 0.5204], ["C", "2i", 0.312, 0.9736, 0.6472], ["C", "2i", 0.3221, 0.083, 0.8164], ["C", "2i", 0.3518, 0.6303, 0.8968], ["H", "2i", 0.0602, 0.6688, 0.9621], ["H", "2i", 0.1205, 0.0146, 0.0776], ["H", "2i", 0.1259, 0.5307, 0.1567], ["H", "2i", 0.2534, 0.7002, 0.3199], ["H", "2i", 0.2669, 0.5411, 1.0142], ["H", "2i", 0.275, 0.8277, 0.4604], ["H", "2i", 0.2708, 0.1509, 0.9526], ["H", "2i", 0.3001, 0.1725, 0.228], ["H", "2i", 0.3287, 0.7842, 0.0218], ["H", "2i", 0.4103, 0.3028, 0.4013], ["H", "2i", 0.4217, 0.4149, 0.5604], ["H", "2i", 0.4948, 0.1534, 0.8278], ["O", "2i", 0.4428, 0.3205, 0.0982], ["O", "2i", 0.4955, 0.0434, 0.6355], ["S", "2i", 0.3369, 0.4999, 0.7199]], "relaxed_in": "r²SCAN+rVV10", "starting_structure": "a measured one from the Crystallography Open Database"}, "values": {"filled_shells": {"C 2p": {"electrons_per_atom": 2.7, "centre_eV": -5.35, "lower_mark_eV": -9.6, "upper_mark_eV": -1.6}, "H 1s": {"electrons_per_atom": 0.7, "centre_eV": -6.25, "lower_mark_eV": -9.9, "upper_mark_eV": -3.8}, "O 2p": {"electrons_per_atom": 4.6, "centre_eV": -4.02, "lower_mark_eV": -7.3, "upper_mark_eV": -1.2}, "S 3p": {"electrons_per_atom": 3.8, "centre_eV": -3.89, "lower_mark_eV": -7.9, "upper_mark_eV": -1.5}}, "shares_within_0.3_eV_of_the_valence_band_top_percent": {"C 2p": 89, "O 2p": 7, "S 3p": 3, "the rest": 1}, "shares_within_0.3_eV_of_the_conduction_band_bottom_percent": {"C 2p": 78, "O 2p": 16, "S 3p": 2, "H 1s": 1, "the rest": 3}, "shares_of_the_highest_filled_state_percent": {"C 2p": 90, "O 2p": 7, "S 3p": 2, "the rest": 1}, "shares_of_the_lowest_empty_state_percent": {"C 2p": 79, "O 2p": 15, "S 3p": 2, "H 1s": 1, "the rest": 3}}, "ground_state": {"method": "r²SCAN+rVV10", "program": "our DFT code", "energy_above_hull_meV_per_atom": 194, "magnetic_order": "none"}, "notes_on_the_results": {"notes": ["The remaining notes are on the crystal's structure and ground state.", "Its volume ends 7% smaller than in the measured structure from which it began. The calculation leaves out thermal and zero-point expansion.", "In our tests on crystals of molecules, so narrow a gap in r²SCAN+rVV10 was typically 25 to 40% narrower than HSE06's, which may itself be too narrow."]}, "run_times": {"this_property": ["Our DFT code, r²SCAN+rVV10 single point with density of states (68 atoms, 60 k-points, 320-point k-mesh for the density of states): 3.1 min on 16 vCPUs (AMD EPYC)."]}}